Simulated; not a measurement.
{"formula": "TlP2IO8", "space_group": "C2/m", "property": "orbital make-up of the electronic states", "method": {"name": "r²SCAN, with Löwdin's projections of the states", "program": "our DFT code", "known_error": "In our tests on 61 crystals, our DFT code and VASP agreed within 0.05 eV on a centre and 1 point on a share nine times in ten, but another choice of orbitals often changes a share by 10 to 60% of itself, and typically moves a centre by 0.1 eV, or by 0.3 for an early metal's d and 0.7 for a metal's p."}, "notes": ["Our DFT code projects the states on free atoms' orbitals, made orthogonal by Löwdin's method, and our own script averages over energy, so counts and shares are approximate.", "A shell's centre is the mean energy of the middle 80% of its filled states, over all its element's atoms, and its marks are the means around their 10% and 90% points. Its count includes its share of the bonds, so a formally empty shell has one too.", "What a shell has below the lowest energy that is counted, as in the 2s bands of N, O and F, is left out, so its count can be short.", "Energies are from the valence-band top, and states are counted down to −12 eV, or −17 for Tl 6s. A shell may have gaps between its marks, so its centre is a mean and needn't be a level. Weight in a distant band can pull a mark far out, and the centre too.", "The shares of the highest filled and the lowest empty state are means over any states that are degenerate with them. Those within 0.3 eV can differ, since a flatter band nearby can outweigh that state.", "The rest of the states lies in shells that aren't named, such as most elements' outer s, or in no orbital, as between the atoms.", "These states are calculated without spin–orbit coupling, which would split I 5p and Tl 6p.", "The remaining notes are on the crystal's structure and ground state.", "The gap in r²SCAN is typically 20 to 30% too narrow, by our tests.", "With spin–orbit coupling a gap in r²SCAN is usually too narrow, so it needn't be nearer the real one than the gap without."], "values": {"filled_shells": {"Tl 6s": {"electrons_per_atom": 2.0, "centre_eV": -2.0, "lower_mark_eV": -4.4, "upper_mark_eV": -0.6}, "Tl 6p": {"electrons_per_atom": 0.4, "centre_eV": -3.26, "lower_mark_eV": -5.3, "upper_mark_eV": -1.2}, "P 3p": {"electrons_per_atom": 1.1, "centre_eV": -5.42, "lower_mark_eV": -8.5, "upper_mark_eV": -2.2}, "I 5p": {"electrons_per_atom": 2.1, "centre_eV": -7.89, "lower_mark_eV": -9.9, "upper_mark_eV": -3.4}, "O 2p": {"electrons_per_atom": 4.9, "centre_eV": -3.37, "lower_mark_eV": -7.5, "upper_mark_eV": -0.9}}, "shares_within_0.3_eV_of_the_valence_band_top_percent": {"O 2p": 80, "Tl 6s": 3, "Tl 6p": 1, "the rest": 16}, "shares_within_0.3_eV_of_the_conduction_band_bottom_percent": {"I 5p": 51, "O 2p": 26, "P 3p": 4, "Tl 6p": 2, "the rest": 16}, "shares_of_the_highest_filled_state_percent": {"O 2p": 77, "Tl 6s": 8, "the rest": 15}, "shares_of_the_lowest_empty_state_percent": {"I 5p": 52, "O 2p": 20, "P 3p": 4, "Tl 6p": 1, "the rest": 22}}, "structure": {"cell": {"a": 8.256, "b": 5.337, "c": 8.535, "beta": 95.27}, "sites": [["Tl", "2a", 0, 0, 0], ["P", "4i", 0.3735, 0, 0.6998], ["I", "2c", 0, 0, 0.5], ["O", "4i", 0.2486, 0, 0.55], ["O", "4i", 0.308, 0, 0.8552], ["O", "8j", 0.0156, 0.2643, 0.3201]], "relaxed_in": "r²SCAN", "starting_structure": "a calculated one from the Alexandria database"}, "ground_state": {"method": "r²SCAN", "program": "our DFT code", "energy_above_hull_meV_per_atom": 102, "magnetic_order": "none"}, "run_times": {"this_property": ["Our DFT code, r²SCAN single point with density of states (12 atoms, 108 k-points, 1,183-point k-mesh for the density of states): 24 s on 16 vCPUs (Intel Xeon)."]}}